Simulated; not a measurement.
{"formula": "C15H14FNO2", "space_group": "P-1", "property": "Bader charges", "method": {"name": "r²SCAN+rVV10, with Bader's analysis of the density", "program": "our DFT code", "known_error": "In our tests on over 100 crystals, our DFT code's and VASP's mean charges of an element differed by 0.01 e in the median, and by about 0.3 e at most, in perchlorates, where our DFT code's match a calculation with all the electrons."}, "notes": ["Sites are numbered by element in the order of the structure's list, and are given only where an element's atoms differ by 0.05 e or more.", "A Bader charge is not an oxidation state: in a salt it's usually smaller, and in an alloy it also counts how the atoms share the space.", "Our own script averages the atoms' charges, and gives any maximum of the density on a bond between two like atoms of a non-metal or metalloid to those atoms.", "The remaining notes are on the crystal's structure and ground state.", "In a crystal of molecules, the gap in r²SCAN+rVV10 was typically 35 to 45% narrower than by G₀W₀ in our tests."], "values": {"mean_charges_e": {"C": 0.17, "H": 0.14, "O": -1.24, "N": -1.34, "F": -0.69}, "charges_of_unlike_sites_e": {"C1": -0.03, "C2": -0.06, "C3": 0.55, "C4": 0.37, "C5": 0.85, "C6": 0.45, "C7": 0.6, "C8": -0.01, "C9": 0.01, "C10": -0.03, "C11": -0.06, "C12": 0.03, "C13": -0.02, "C14": -0.02, "C15": -0.05, "H1": 0.04, "H2": 0.06, "H3": 0.65, "H4": 0.07, "H5": 0.53, "H6": 0.06, "H7": 0.09, "H8": 0.14, "H9": 0.03, "H10": 0.05, "H11": 0.08, "H12": 0.01, "H13": 0.08, "H14": 0.03}, "mean_basin_volumes_Å3": {"C": 10.0, "H": 5.8, "O": 17.7, "N": 13.0, "F": 15.4}}, "structure": {"cell": {"a": 7.16, "b": 9.365, "c": 10.068, "alpha": 66.65, "beta": 74.77, "gamma": 83.58}, "sites": [["C", "2i", 0.0617, 0.2396, 0.4278], ["C", "2i", 0.0931, 0.307, 0.5206], ["C", "2i", 0.2158, 0.1697, 0.3564], ["C", "2i", 0.1997, 0.2917, 0.8096], ["C", "2i", 0.2024, 0.807, 0.9008], ["C", "2i", 0.2138, 0.6436, 0.9404], ["C", "2i", 0.2599, 0.0221, 0.9684], ["C", "2i", 0.2631, 0.8606, 0.9985], ["C", "2i", 0.2754, 0.5413, 0.0619], ["C", "2i", 0.277, 0.3069, 0.5444], ["C", "2i", 0.3236, 0.7541, 0.1254], ["C", "2i", 0.3123, 0.3754, 0.648], ["C", "2i", 0.3307, 0.597, 0.157], ["C", "2i", 0.3986, 0.165, 0.3824], ["C", "2i", 0.4273, 0.2326, 0.4755], ["H", "2i", -0.0278, 0.3608, 0.5755], ["H", "2i", 0.0809, 0.7592, 0.5912], ["H", "2i", 0.0592, 0.1136, 0.2531], ["H", "2i", 0.0478, 0.3272, 0.8198], ["H", "2i", 0.1714, 0.0762, 0.7855], ["H", "2i", 0.2544, 0.3204, 0.8873], ["H", "2i", 0.279, 0.4178, 0.0852], ["H", "2i", 0.2997, 0.0631, 0.0445], ["H", "2i", 0.2694, 0.4982, 0.6153], ["H", "2i", 0.3623, 0.8003, 0.198], ["H", "2i", 0.3762, 0.5143, 0.2541], ["H", "2i", 0.4673, 0.37, 0.6423], ["H", "2i", 0.5167, 0.106, 0.3318], ["H", "2i", 0.4297, 0.7742, 0.5041], ["O", "2i", 0.1432, 0.899, 0.7859], ["O", "2i", 0.1958, 0.1067, 0.2613], ["N", "2i", 0.2093, 0.1248, 0.8513], ["F", "2i", 0.1574, 0.5905, 0.8505]], "relaxed_in": "r²SCAN+rVV10", "starting_structure": "a measured one from the Crystallography Open Database"}, "ground_state": {"method": "r²SCAN+rVV10", "program": "our DFT code", "energy_above_hull_meV_per_atom": 218, "magnetic_order": "none"}, "notes_on_the_results": {"notes": ["The remaining notes are on the crystal's structure and ground state.", "Its volume ends 8% smaller than in the measured structure from which it began. The calculation leaves out thermal and zero-point expansion."]}, "run_times": {"this_property": ["Our DFT code, r²SCAN+rVV10 single point with Bader charges (66 atoms, 80 k-points): 52 s on 16 vCPUs (Intel Xeon)."]}}